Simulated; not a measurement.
{"series": "Br atoms through sheets with a six-atom hole (one ring) whose 6 rim atoms each carry one H", "what_changes": "the sheet", "about": "These values are gathered from the members' own records, and the series may have further members that aren't given here. A pair of members is compared in the methods that have both. The methods disagree on it if two put it in opposite orders, each by more than any stated margin, and it's otherwise too close to tell if one is within that margin. Signs are counted likewise. A percentage is null where the mean size is within the margin. Agreement between methods doesn't show that they're right.", "quantities": [{"quantity": "the barrier for one neutral atom to pass through, from where it lands on the upper face (0 where it falls into the opening; a low one can hide a deep trap, as it leaves out the energy to get away), in eV", "methods_and_checks": ["Plane-wave PAW DFT in VASP 6.6.1, on a neutral, free-standing sheet. r²SCAN+rVV10 (in TaS₂ and NbS₂, rev-vdW-DF2) relaxed the minima and paths, which the learned potential PET-MAD-S 1.6 proposed, and the other functionals are single points at its structures. Energies are static, with no zero-point terms. This kind missed its only measured barrier: r²SCAN+rVV10 gives 4.2 eV for H through flat graphene, four times the 1.0 eV that one lab infers for it (Sun et al., arXiv:1912.09220), perhaps of another process. H's binding to graphene is within 3% of a value inferred from its lifetime on graphite, and Si's bond in graphene's vacancy within 4% of its imaged length. Six of seven observed sites or moments are right. The exception is H on h-BN, which is seen on B in a thin film, and here rests unbonded. Nothing is checked for the chalcogenides, or for a barrier at a defect. The search can miss a lower path or minimum. Two random cases that were searched again, harder and from another seed, gave the same within 1 meV, which is too few to say how often. The cell's size is still untested for atoms. The other functionals are at the main one's lattice constant, so part of their spread is strain. In graphene and h-BN, RPBE gains about 0.8 eV for each Å by which the sheet's bonds lengthen in all, which can be most of a low barrier, and rev-vdW-DF2 a third of that. "], "members": [{"member": "graphene", "note": "In r²SCAN+rVV10 the top lies 1.1 eV over the free atom, so a landed atom leaves the sheet more easily than it passes, unless leaving has as high a barrier, which wasn't calculated.", "r²SCAN+rVV10": 2.47, "HSE06+D3(BJ)": 2.5, "rev-vdW-DF2": 2.26, "RPBE+D3(0)": 2.25}, {"member": "monolayer h-BN", "note": "In r²SCAN+rVV10 the top lies 0.8 eV over the free atom, so a landed atom leaves the sheet more easily than it passes, unless leaving has as high a barrier, which wasn't calculated. At the top the sheet's bonds are 0.70 Å longer in all than at the landing. By a fit across our cases, that alone lowers RPBE+D3(0)'s value by about 0.6 eV, as the sheet isn't at its own lattice constant, so the spread here isn't that of the fully relaxed methods.", "r²SCAN+rVV10": 1.4, "HSE06+D3(BJ)": 1.56, "rev-vdW-DF2": 1.22, "RPBE+D3(0)": 1.11}], "agreement": {"margin": 0.1, "all methods": {"on_each_member's_sign": {"agree": 2, "disagree": 0}, "on_each_pair's_order": {"agree": 1, "disagree": 0}}, "HSE06+D3(BJ) against r²SCAN+rVV10": {"on_each_member's_sign": {"agree": 2, "disagree": 0}, "on_each_pair's_order": {"agree": 1, "disagree": 0}, "mean_difference": 0.095, "mean_absolute_difference_as_percent_of_the_mean_size": 4.9, "mean_absolute_difference_in_changes_between_members_as_percent_of_their_mean_size": 12.1}, "rev-vdW-DF2 against r²SCAN+rVV10": {"on_each_member's_sign": {"agree": 2, "disagree": 0}, "on_each_pair's_order": {"agree": 1, "disagree": 0}, "mean_difference": -0.195, "mean_absolute_difference_as_percent_of_the_mean_size": 10.1, "mean_absolute_difference_in_changes_between_members_as_percent_of_their_mean_size": 2.8}, "RPBE+D3(0) against r²SCAN+rVV10": {"on_each_member's_sign": {"agree": 2, "disagree": 0}, "on_each_pair's_order": {"agree": 1, "disagree": 0}, "mean_difference": -0.255, "mean_absolute_difference_as_percent_of_the_mean_size": 13.2, "mean_absolute_difference_in_changes_between_members_as_percent_of_their_mean_size": 6.5}}}, {"quantity": "the atom's binding energy in the deepest minimum that was found at the opening with the sheet's atoms in their places, from the free atom (positive where it binds), in eV", "methods_and_checks": ["Plane-wave PAW DFT in VASP 6.6.1, on a neutral, free-standing sheet. r²SCAN+rVV10 (in TaS₂ and NbS₂, rev-vdW-DF2) relaxed the minima and paths, which the learned potential PET-MAD-S 1.6 proposed, and the other functionals are single points at its structures. Energies are static, with no zero-point terms. This kind missed its only measured barrier: r²SCAN+rVV10 gives 4.2 eV for H through flat graphene, four times the 1.0 eV that one lab infers for it (Sun et al., arXiv:1912.09220), perhaps of another process. H's binding to graphene is within 3% of a value inferred from its lifetime on graphite, and Si's bond in graphene's vacancy within 4% of its imaged length. Six of seven observed sites or moments are right. The exception is H on h-BN, which is seen on B in a thin film, and here rests unbonded. Nothing is checked for the chalcogenides, or for a barrier at a defect. The search can miss a lower path or minimum. Two random cases that were searched again, harder and from another seed, gave the same within 1 meV, which is too few to say how often. The cell's size is still untested for atoms. The other functionals are at the main one's lattice constant, so part of their spread is strain. In graphene and h-BN, RPBE gains about 0.8 eV for each Å by which the sheet's bonds lengthen in all, which can be most of a low barrier, and rev-vdW-DF2 a third of that. "], "members": [{"member": "graphene", "r²SCAN+rVV10": 1.35, "HSE06+D3(BJ)": 1.12, "rev-vdW-DF2": 1.39, "RPBE+D3(0)": 1.37}, {"member": "monolayer h-BN", "r²SCAN+rVV10": 0.61, "HSE06+D3(BJ)": 0.48, "rev-vdW-DF2": 0.69, "RPBE+D3(0)": 0.61}], "agreement": {"margin": 0.1, "all methods": {"on_each_member's_sign": {"agree": 2, "disagree": 0}, "on_each_pair's_order": {"agree": 1, "disagree": 0}}, "HSE06+D3(BJ) against r²SCAN+rVV10": {"on_each_member's_sign": {"agree": 2, "disagree": 0}, "on_each_pair's_order": {"agree": 1, "disagree": 0}, "mean_difference": -0.18, "mean_absolute_difference_as_percent_of_the_mean_size": 18.4, "mean_absolute_difference_in_changes_between_members_as_percent_of_their_mean_size": 13.5}, "rev-vdW-DF2 against r²SCAN+rVV10": {"on_each_member's_sign": {"agree": 2, "disagree": 0}, "on_each_pair's_order": {"agree": 1, "disagree": 0}, "mean_difference": 0.06, "mean_absolute_difference_as_percent_of_the_mean_size": 6.1, "mean_absolute_difference_in_changes_between_members_as_percent_of_their_mean_size": 5.4}, "RPBE+D3(0) against r²SCAN+rVV10": {"on_each_member's_sign": {"agree": 2, "disagree": 0}, "on_each_pair's_order": {"agree": 1, "disagree": 0}, "mean_difference": 0.01, "mean_absolute_difference_as_percent_of_the_mean_size": 1.0, "mean_absolute_difference_in_changes_between_members_as_percent_of_their_mean_size": 2.7}}}]}